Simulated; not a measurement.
{"formula": "Ni3Ir2Cu", "space_group": "Fddd", "property": "Bader charges", "method": {"name": "r²SCAN, with Bader's analysis of the density", "program": "our DFT code", "known_error": "In our tests on over 100 crystals, our DFT code's and VASP's mean charges of an element differed by 0.01 e in the median, and by about 0.3 e at most, in perchlorates, where our DFT code's match a calculation with all the electrons."}, "notes": ["Sites are numbered by element in the order of the structure's list, and are given only where an element's atoms differ by 0.05 e or more.", "A Bader charge is not an oxidation state: in a salt it's usually smaller, and in an alloy it also counts how the atoms share the space.", "Our own script averages the atoms' charges, and gives any maximum of the density on a bond between two like atoms of a non-metal or metalloid to those atoms.", "Electrons between the atoms, as in an electride, count as an atom's unless the density has a maximum there.", "The values leave out spin–orbit coupling.", "The remaining notes are on the crystal's structure and ground state.", "r²SCAN can give a metal moments that are too large, or that the real one lacks, and can choose the wrong order."], "structure": {"origin_choice": 2, "cell": {"a": 5.138, "b": 7.356, "c": 15.329}, "sites": [["Ni", "8a", 0.125, 0.125, 0.125], ["Ni", "16g", 0.125, 0.125, 0.4573], ["Ir", "16g", 0.125, 0.125, 0.2898], ["Cu", "8b", 0.125, 0.125, 0.625]], "relaxed_in": "r²SCAN", "starting_structure": "a calculated one from the Alexandria database"}, "values": {"mean_charges_e": {"Ni": 0.2, "Ir": -0.41, "Cu": 0.22}, "charges_of_unlike_sites_e": {"Ni1": 0.15, "Ni2": 0.23}, "mean_basin_volumes_Å3": {"Ni": 10.1, "Ir": 15.9, "Cu": 10.2}}, "ground_state": {"method": "r²SCAN", "program": "our DFT code", "energy_above_hull_meV_per_atom": 56, "magnetic_order": "ferromagnetic"}, "run_times": {"this_property": ["Our DFT code, r²SCAN single point with Bader charges (12 atoms, 720 k-points, spin-polarised): 99 s on 16 vCPUs (Intel Xeon)."]}}